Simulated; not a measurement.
{"formula": "NiPS", "space_group": "P2_1/c", "property": "plasma frequency and Fermi velocity", "method": {"name": "r²SCAN", "program": "The DFT code and BoltzTraP2 26.3.1", "known_error": "In our tests on 28 metals, its plasma frequencies missed the measured ones by 13% in the median and were mostly too high, most of all in the magnets Fe and FeSn, at 1.7 and 2.6 times the measured."}, "notes": ["BoltzTraP2 interpolated the bands from 2534 irreducible k-points. The sums over the Fermi surface are at 300 K, without spin–orbit coupling. The plasma frequency is Drude's, unscreened. All electrons are taken to have one mean free path λ, which isn't calculated. Correlations that make electrons heavier are left out.", "These are the figures of the magnetic order that is given, and can change much with that order.", "The remaining notes are on the crystal's structure and ground state.", "r²SCAN can give a metal moments that are too large, or that the real one lacks, and can choose the wrong order."], "values": {"plasma_frequency_eV": 2.96, "rms_fermi_velocity_1e5_m_per_s": 3.43, "resistivity_times_mean_free_path_1e-16_ohm_m2": 23.3, "lowest_plasma_frequency_eV": 2.68, "highest_plasma_frequency_eV": 3.4, "resistivity_times_mean_free_path_along_best_axis_1e-16_ohm_m2": 18.7, "resistivity_times_mean_free_path_along_worst_axis_1e-16_ohm_m2": 27.8, "spin_polarisation_of_current_percent": 65}, "structure": {"cell": {"a": 5.715, "b": 5.553, "c": 5.702, "beta": 104.09}, "sites": [["Ni", "4e", 0.2453, 0.0054, 0.2487], ["P", "4e", 0.1481, 0.1158, 0.8494], ["S", "4e", 0.341, 0.6138, 0.1636]], "relaxed_in": "r²SCAN", "starting_structure": "a calculated one from the Alexandria database"}, "ground_state": {"method": "r²SCAN", "program": "dft", "energy_above_hull_meV_per_atom": 35, "magnetic_order": "ferromagnetic"}, "notes_on_the_results": {"notes": ["The plasma frequency is 3.40 eV at 4° from a, 2.75 along b and 2.68 at 4° from the normal to the ab plane, with a root mean square of 2.96.", "The resistivity times λ is 18.7 × 10⁻¹⁶ Ω m² along a, 25.5 along b and 27.8 normal to the ab plane, with a harmonic mean of 23.3.", "The mean plasma frequency is 2.69 eV for the majority spin and 1.24 eV for the minority spin, which add in squares. In these sums the two spins have 0.17 and 0.24 states per eV and atom, with root-mean-square velocities of 4.80 and 1.89 × 10⁵ m/s. With one relaxation time, the current's spin polarisation is 65%, in favour of the majority spin.", "The remaining notes are on the crystal's structure and ground state.", "The crystal lies 35 meV per atom above another structure of this formula, one built by analogy with a form of PdPS, in space group Pbcn."]}, "run_times": {"this_property": ["r²SCAN single point with band energies, 12 runs (12 atoms, 540 k-points, spin-polarised): from 22 s to 60 s (both of those: bands at 507 k-points) on 16 vCPUs, summing to 8.0 min.", "BoltzTraP2, band interpolation and Boltzmann transport, 4 runs (12 atoms, 11 bands): from 5 s (136 irreducible k-points) to 45 s (2,534 irreducible k-points) on 4 vCPUs, summing to 69 s.", "Together these used 2.2 vCPU-hours."]}}